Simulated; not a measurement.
{"material": "amorphous SiO₂/largely crystalline HfO₂ with an oxide layer of 75% Ga and 25% Ge", "family": "dipole layers between amorphous silica and largely crystalline hafnia", "design": {"dopant": "Ge", "codopant": "Ga", "share": 75}, "added_cations_1e14_per_cm2": {"Ga": 5.44, "Ge": 1.81}, "method": "Learned potentials made this structure. NEP89 quenched the two films, and PET-MAD relaxed them, and then, with every mass set to 25 u, melted the middle of the stack at 5000 K, held it at 3200 K for 4.5 ps, cooled it to 1400 K in 9 ps and then to 100 K, and relaxed it. r²SCAN at 500 eV (PAW, Γ point, dipole correction) then relaxed it for up to 12 steps, towards 0.12 eV/Å. Atoms tagged 0 stayed where the potentials put them, and those tagged 2 moved as one body. The undoped stacks' and crystalline oxides' values were calculated beforehand in the DFT code, with the same PAW files. A threshold shift is the vacuum step of a blank, which is the same stack with a layer of HfO₂, less this stack's.", "check_against_measurements": "This method missed its check: for six elements, differences between mean shifts were 0.32 V off, where 0.25 was allowed and predicting no change gives 0.44. That supports a large change's direction, and not its size. The other quantities are unchecked. No measured shift was compared for Ga. No measured shift was compared for Ge.", "limits": "There is no silicon channel, gate metal or fixed charge, and the layer was put at the interface by hand. The potentials have no explicit long-range electrostatics. PET-MAD's energies favour large dipoles more than r²SCAN's do, so it probably exaggerates differences between layers. The slab's free faces can set its gap. The melt's height is fixed by an assumed volume for each oxide, which the added thickness mostly repeats.", "note": "This is one small glass. Its step scatters from glass to glass by 0.6 to 1.2 V, depending on the layer, so only the mean of many is a prediction. A state's shares are as the DFT code divides it among the atoms, and another division would give other shares.", "zero_of_the_shifts": "The blank only adds HfO₂ to HfO₂, which should shift nothing, yet its vacuum step lies 0.26 ± 0.05 V from that of the stack with no layer, for an unknown cause. So the zero of these shifts is unsure by about that much, and those from the blank were mostly more negative than the measured ones.", "threshold_shift_of_all_cells_V": {"mean": 0.175, "standard_error": 0.072, "cells": 128, "mean_from_the_stack_with_no_layer": 0.44}, "r2SCAN": {"vacuum_step_hafnia_less_silica_eV": -1.619, "slab_gap_eV": 4.052, "highest_filled_state_shares": {"O": 0.95, "Si": 0.0, "Hf": 0.02, "Ge": 0.0, "Ga": 0.03}, "lowest_empty_state_shares": {"O": 0.57, "Si": 0.01, "Hf": 0.13, "Ge": 0.06, "Ga": 0.22}, "threshold_shift_V": 0.39, "largest_force_left_eV_per_angstrom": 0.588, "dopants": {"Ga": {"effective_coordination_number": 3.93, "oxygen_bond_angstrom": 1.885, "share_of_its_oxygens_on_Si": 0.1, "share_of_its_oxygens_on_Hf": 0.75}, "Ge": {"effective_coordination_number": 3.95, "oxygen_bond_angstrom": 1.766, "share_of_its_oxygens_on_Si": 0.0, "share_of_its_oxygens_on_Hf": 0.75}}, "Si_O_Si_bridges": 47, "oxygens_on_one_Si": 2, "O_O_bonds": 0}, "structure_from_the_learned_potentials": {"cell_angstrom": [10.5, 10.5, 29.0], "elements": "O Si O O Si Si O O O O O Si O Si O Si O O Si O O O O Si Si O Si O Si O Si O O O Si Si O O Si O O O Si O Si O Si Si Si O O O Si Si O O O Si O O O O O O O Si O O O O O O O O O Hf Hf O O O O O O O O Hf O O O O O O O Hf O O O O O O Hf Hf O O O O Hf O Hf Hf O O O Hf Hf O O O O Hf O O O Hf O Hf O O O Hf Hf Hf O Hf O Hf O Hf Hf Hf Hf O O Hf Ge Ga O Ga Ga O Ga O O O O Ge O O O O Ga O Ga O O", "tags": "100000110010011000101101101111001010101110010001001100001110001000001010212211122222122112221212211112211111122111121221112122222222221111221111111111111111111111111", "positions_angstrom": [[8.437, 9.417, 9.754], [5.124, 1.172, 6.356], [5.323, 3.706, 8.694], [8.865, 1.651, 6.059], [7.66, 2.62, 6.578], [10.136, 1.412, 7.029], [7.828, 1.278, 12.429], [3.804, 0.347, 10.491], [8.237, 4.099, 6.325], [4.528, 6.225, 8.7], [0.393, 8.376, 12.406], [8.641, 9.618, 8.186], [7.549, 8.554, 5.334], [3.604, 0.837, 12.021], [3.119, 2.35, 11.961], [0.167, 6.698, 8.72], [8.772, 8.165, 7.484], [3.753, 8.69, 9.161], [2.845, 9.973, 9.537], [9.89, 0.076, 7.907], [9.422, 4.251, 10.214], [5.099, 0.912, 12.677], [0.75, 8.021, 7.924], [9.87, 7.295, 11.719], [1.068, 9.817, 11.981], [2.434, 0.303, 8.22], [7.366, 8.625, 10.685], [8.3, 7.758, 11.689], [2.371, 3.614, 11.286], [3.314, 4.396, 10.175], [5.025, 7.752, 8.744], [9.002, 6.321, 5.515], [6.225, 1.733, 10.395], [10.246, 2.674, 8.057], [9.362, 1.56, 11.941], [6.013, 2.256, 8.891], [10.433, 0.427, 12.347], [3.163, 4.462, 7.296], [10.217, 2.925, 9.666], [1.863, 4.342, 12.68], [6.536, 9.733, 11.485], [3.552, 1.296, 5.976], [1.809, 5.321, 6.994], [2.47, 10.343, 12.704], [9.44, 5.14, 6.544], [1.423, 5.681, 8.547], [2.34, 0.419, 6.61], [9.164, 4.438, 11.821], [8.935, 7.883, 5.875], [7.305, 10.165, 7.461], [1.491, 9.675, 10.404], [9.772, 3.05, 12.523], [4.047, 4.688, 8.688], [1.264, 8.144, 6.375], [5.156, 1.198, 7.994], [0.493, 4.634, 6.274], [6.272, 7.821, 9.8], [6.426, 0.823, 11.729], [9.421, 1.666, 10.324], [9.471, 5.82, 8.021], [0.996, 1.225, 6.204], [10.416, 8.448, 5.471], [9.917, 5.796, 12.351], [2.024, 6.709, 6.128], [6.22, 2.295, 5.866], [6.49, 9.203, 6.413], [7.465, 2.416, 8.182], [5.609, 8.139, 7.268], [10.342, 7.15, 10.188], [2.268, 9.375, 6.087], [1.193, 3.012, 10.317], [5.518, 10.246, 5.678], [4.387, 5.054, 23.616], [0.896, 6.96, 17.907], [6.871, 10.303, 21.848], [8.346, 3.304, 23.235], [7.124, 8.492, 18.596], [5.601, 7.052, 18.175], [5.848, 5.204, 16.508], [1.621, 3.3, 21.849], [4.389, 8.552, 23.612], [6.868, 3.304, 21.853], [9.593, 3.312, 21.648], [4.389, 1.553, 23.613], [2.914, 4.394, 15.644], [5.756, 5.054, 22.143], [4.346, 10.305, 21.656], [5.61, 8.711, 20.061], [5.52, 3.205, 18.115], [1.621, 6.8, 21.852], [1.947, 1.548, 23.663], [9.641, 1.556, 23.601], [0.168, 1.566, 20.031], [0.508, 5.051, 22.134], [9.292, 1.606, 17.831], [7.201, 8.555, 23.664], [1.946, 5.048, 23.664], [3.034, 1.517, 16.408], [3.381, 6.522, 17.369], [5.253, 10.485, 17.93], [9.215, 1.682, 15.772], [0.511, 8.549, 22.132], [4.342, 6.806, 21.657], [5.23, 9.71, 15.191], [7.825, 6.638, 19.265], [8.404, 3.482, 15.212], [4.205, 3.204, 19.566], [3.18, 8.982, 16.594], [4.214, 10.269, 19.614], [0.511, 1.55, 22.132], [7.202, 1.552, 23.663], [7.761, 10.436, 19.222], [0.3, 8.58, 20.077], [6.92, 1.608, 18.366], [9.884, 3.244, 19.264], [1.947, 8.552, 23.663], [5.451, 4.014, 14.08], [6.87, 6.803, 21.853], [1.624, 10.301, 21.846], [9.836, 6.906, 19.366], [7.851, 3.356, 19.104], [1.001, 10.314, 18.005], [9.64, 5.056, 23.609], [6.794, 5.017, 18.266], [9.641, 8.552, 23.604], [8.347, 6.802, 23.236], [4.341, 3.309, 21.658], [9.594, 6.804, 21.647], [7.199, 5.053, 23.666], [3.092, 3.299, 23.242], [8.347, 10.302, 23.233], [5.758, 1.553, 22.141], [9.597, 10.304, 21.647], [3.093, 10.3, 23.239], [8.906, 5.104, 17.521], [1.856, 5.188, 17.345], [5.527, 1.509, 20.06], [4.087, 6.659, 19.413], [3.093, 6.799, 23.242], [5.759, 8.554, 22.141], [9.823, 10.277, 19.33], [5.49, 5.078, 19.954], [9.14, 8.579, 18.292], [4.835, 7.756, 16.28], [9.177, 5.042, 15.779], [4.116, 0.137, 16.313], [4.457, 6.628, 14.758], [1.834, 1.539, 17.761], [7.186, 4.539, 13.976], [3.087, 8.53, 19.329], [1.859, 8.61, 17.88], [6.855, 8.5, 16.617], [2.995, 4.847, 19.168], [3.048, 1.513, 19.256], [7.618, 4.473, 12.225], [4.597, 4.936, 15.253], [0.469, 2.342, 15.079], [1.062, 3.272, 17.937], [8.692, 10.472, 14.978], [8.109, 5.965, 14.78], [1.388, 3.782, 14.387], [0.101, 5.054, 19.89], [7.028, 10.078, 15.592], [7.047, 1.292, 16.43], [0.454, 5.085, 15.6]]}, "structure_after_r2SCAN": {"cell_angstrom": [10.5, 10.5, 29.0], "elements": "O Si O O Si Si O O O O O Si O Si O Si O O Si O O O O Si Si O Si O Si O Si O O O Si Si O O Si O O O Si O Si O Si Si Si O O O Si Si O O O Si O O O O O O O Si O O O O O O O O O Hf Hf O O O O O O O O Hf O O O O O O O Hf O O O O O O Hf Hf O O O O Hf O Hf Hf O O O Hf Hf O O O O Hf O O O Hf O Hf O O O Hf Hf Hf O Hf O Hf O Hf Hf Hf Hf O O Hf Ge Ga O Ga Ga O Ga O O O O Ge O O O O Ga O Ga O O", "tags": "100000110010011000101101101111001010101110010001001100001110001000001010212211122222122112221212211112211111122111121221112122222222221111221111111111111111111111111", "positions_angstrom": [[8.412, 9.44, 9.758], [5.124, 1.172, 6.356], [5.323, 3.706, 8.694], [8.865, 1.651, 6.059], [7.66, 2.62, 6.578], [10.136, 1.412, 7.029], [7.759, 1.2, 12.415], [3.706, 0.442, 10.454], [8.237, 4.099, 6.325], [4.528, 6.225, 8.7], [0.375, 8.363, 12.414], [8.641, 9.618, 8.186], [7.549, 8.554, 5.334], [3.502, 0.913, 11.984], [2.944, 2.407, 12.044], [0.167, 6.698, 8.72], [8.772, 8.165, 7.484], [3.753, 8.69, 9.161], [2.826, 9.964, 9.527], [9.89, 0.076, 7.907], [9.402, 4.23, 10.214], [5.016, 1.026, 12.549], [0.75, 8.021, 7.924], [9.854, 7.289, 11.716], [1.052, 9.796, 11.961], [2.434, 0.303, 8.22], [7.343, 8.626, 10.669], [8.283, 7.747, 11.655], [2.364, 3.703, 11.257], [3.333, 4.373, 10.137], [5.025, 7.752, 8.744], [9.002, 6.321, 5.515], [6.244, 1.727, 10.371], [10.246, 2.674, 8.057], [9.304, 1.518, 11.976], [6.013, 2.256, 8.891], [10.412, 0.4, 12.306], [3.163, 4.462, 7.296], [10.203, 2.914, 9.669], [2.001, 4.7, 12.503], [6.458, 9.706, 11.465], [3.552, 1.296, 5.976], [1.809, 5.321, 6.994], [2.439, 10.351, 12.677], [9.44, 5.14, 6.544], [1.423, 5.681, 8.547], [2.34, 0.419, 6.61], [9.145, 4.439, 11.804], [8.935, 7.883, 5.875], [7.305, 10.165, 7.461], [1.48, 9.625, 10.392], [9.642, 3.031, 12.603], [4.047, 4.688, 8.688], [1.264, 8.144, 6.375], [5.156, 1.198, 7.994], [0.493, 4.634, 6.274], [6.274, 7.803, 9.787], [6.357, 0.799, 11.681], [9.401, 1.679, 10.362], [9.471, 5.82, 8.021], [0.996, 1.225, 6.204], [10.416, 8.448, 5.471], [9.95, 5.776, 12.339], [2.024, 6.709, 6.128], [6.22, 2.295, 5.866], [6.49, 9.203, 6.413], [7.465, 2.416, 8.182], [5.609, 8.139, 7.268], [10.329, 7.144, 10.187], [2.268, 9.375, 6.087], [1.163, 3.071, 10.338], [5.518, 10.246, 5.678], [4.509, 6.327, 23.116], [1.025, 8.241, 17.416], [6.994, 11.576, 21.348], [8.468, 4.576, 22.735], [7.24, 9.746, 18.139], [5.714, 8.319, 17.766], [5.983, 6.561, 16.091], [1.744, 4.573, 21.35], [4.511, 9.825, 23.113], [6.991, 4.577, 21.353], [9.716, 4.585, 21.148], [4.512, 2.826, 23.113], [3.08, 5.495, 15.406], [5.879, 6.327, 21.643], [4.469, 11.578, 21.156], [5.717, 9.975, 19.591], [5.66, 4.441, 17.582], [1.744, 8.073, 21.352], [2.069, 2.821, 23.163], [9.764, 2.828, 23.102], [0.304, 2.82, 19.558], [0.63, 6.324, 21.635], [9.41, 2.797, 17.406], [7.323, 9.827, 23.164], [2.068, 6.321, 23.165], [3.372, 2.704, 15.834], [3.512, 7.728, 16.932], [5.466, 11.664, 17.47], [9.402, 2.699, 15.39], [0.633, 9.822, 21.632], [4.465, 8.078, 21.157], [5.496, 10.736, 14.822], [7.958, 7.887, 18.805], [8.629, 4.541, 14.948], [4.328, 4.42, 19.039], [3.388, 10.162, 16.126], [4.321, 11.54, 19.113], [0.634, 2.822, 21.632], [7.324, 2.825, 23.163], [7.892, 11.696, 18.765], [0.448, 9.852, 19.576], [7.053, 2.823, 17.848], [10.037, 4.496, 18.799], [2.069, 9.824, 23.163], [5.549, 4.98, 13.898], [6.993, 8.076, 21.353], [1.746, 11.574, 21.346], [9.97, 8.183, 18.871], [7.99, 4.582, 18.598], [1.127, 11.566, 17.434], [9.762, 6.328, 23.109], [6.959, 6.271, 17.851], [9.764, 9.825, 23.104], [8.47, 8.074, 22.736], [4.464, 4.582, 21.158], [9.716, 8.077, 21.147], [7.322, 6.326, 23.166], [3.214, 4.572, 22.742], [8.47, 11.575, 22.733], [5.881, 2.826, 21.641], [9.72, 11.577, 21.147], [3.216, 11.572, 22.739], [9.111, 6.359, 17.089], [1.965, 6.433, 17.005], [5.658, 2.772, 19.552], [4.205, 7.936, 18.968], [3.216, 8.072, 22.742], [5.882, 9.827, 21.641], [9.962, 11.549, 18.832], [5.635, 6.314, 19.468], [9.255, 9.84, 17.835], [5.017, 8.838, 15.813], [9.382, 6.15, 15.364], [4.376, 1.266, 15.837], [4.517, 7.705, 14.29], [1.928, 2.787, 16.953], [7.29, 5.449, 13.742], [3.2, 9.803, 18.835], [2.003, 9.88, 17.348], [7.093, 9.52, 16.17], [3.132, 6.101, 18.756], [3.208, 2.749, 18.626], [7.612, 4.661, 12.126], [4.713, 6.071, 14.915], [0.829, 3.25, 15.153], [1.225, 4.5, 17.522], [9.042, 11.408, 14.726], [8.273, 6.958, 14.299], [1.679, 4.643, 14.277], [0.273, 6.323, 19.379], [7.304, 11.082, 15.157], [7.254, 2.346, 15.918], [0.647, 6.106, 15.19]]}, "run_times": ["melt and quench of 2 cells with the learned potential PET-MAD, 64 runs (165 atoms): 2,608 to 5,691 s each on 4 vCPUs (AMD EPYC, Intel Xeon).", "r²SCAN relaxation, 128 runs (165 atoms): 103 to 816 s each on 16 vCPUs (AMD EPYC, Intel Xeon).", "HSE06 single point, 4 runs (165 atoms): 396 to 759 s each on 16 vCPUs (AMD EPYC)."]}